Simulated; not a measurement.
{"formula": "NaTl2PaBr8", "space_group": "P2/m", "property": "relaxed structure and formation energy", "method": {"name": "r²SCAN+rVV10", "program": "dft", "known_error": "On compounds of Pa to Cm in our tests, with or without rVV10, it missed over 50 measured formation enthalpies by 0.07 to 0.08 eV per atom and 147 volumes by 2.2% on average. Its competing phases and elements may have used any of our builds. Put on one zero, their energies agreed within 0.13 meV per atom in nine of ten, but about one magnetic run in fifty ended in another state."}, "notes": ["DFT took every step of the relaxation. No distortion of lower symmetry was looked for, except any that an order of spins or orbitals brings, so the crystal may be unstable against one.", "The values with spin–orbit coupling rest on a further run, with no atom moved. All the others leave it out. With Pa to Cm we haven't tested the coupling's effect on the formation energy against measurement, and it can differ much between functionals and between programs.", "The hull is built from a list of measured and predicted phases of these elements, in the same method. Most of those were relaxed by a learned potential and then loosely by DFT, which in a few left the potential's cell as it was.", "In our tests the cohesive energies of Th to Cm missed by up to 1 eV per atom.", "Without spin–orbit coupling, which lowers free atoms of Tl, Pb, Bi and Po, the cohesive energy is too high.", "A label such as Br1 counts that element's sites, in the structure's order.", "Our list of phases has no other structure of this formula, so none was compared.", "Few compounds of Pa have been made, so a missing competing phase is likelier than usual.", "Protactinium has no stable isotope, so this crystal is radioactive.", "Where empty 5f levels set the gap, that in r²SCAN+rVV10 can be far narrower than a hybrid functional's, and we haven't tested it against measurement.", "With spin–orbit coupling a gap in r²SCAN+rVV10 is usually too narrow, so it needn't be nearer the real one than the gap without."], "caution": "Some of these results are doubtful; see the notes after them.", "values": {"formation_energy_eV_per_atom": -1.348, "energy_above_hull_meV_per_atom": 67, "cohesive_energy_eV_per_atom": 3.39, "band_gap_eV": 1.02, "gap_is_direct": true, "least_direct_gap_eV": 1.02, "density_g_per_cm3": 4.89, "volume_Å3_per_atom": 36.88, "magnetic_order": "none", "formation_energy_with_spin_orbit_eV_per_atom": -1.328, "band_gap_with_spin_orbit_eV": 0.89, "least_direct_gap_with_spin_orbit_eV": 0.91, "dimensions_of_bonding": 3, "is_polar": false, "nearest_neighbours_Å": {"Pa–Br": 2.69, "Na–Br": 2.86, "Tl–Br": 3.04}, "neighbours": {"Na": "6 Br (2 at 2.86 and 4 at 3.08 Å) [NaBr₆ octahedron, angles 76 to 104°]", "Tl": "6 Br (2 at 3.04, 2 at 3.37 and 2 at 3.42 Å)", "Pa": "6 Br (2 at 2.69 and 4 at 2.72 Å) [PaBr₆ octahedron]", "Br1": "1 Na at 2.86 Å and 2 Tl at 3.04 Å", "Br2": "1 Pa at 2.69 Å and 2 Tl at 3.42 Å", "Br3": "1 Pa at 2.72 Å, 1 Na at 3.08 Å and 1 Tl at 3.37 Å"}, "lowest_mixture_of_other_formulas": [{"formula": "TlPaBr6", "space_group": "C2/m", "share_of_atoms": 0.667, "formation_energy_eV_per_atom": -1.434, "structure_is_from": "Alexandria"}, {"formula": "NaBr", "space_group": "Fm-3m", "share_of_atoms": 0.167, "formation_energy_eV_per_atom": -1.8, "structure_is_from": "the Materials Project"}, {"formula": "TlBr", "space_group": "Pm-3m", "share_of_atoms": 0.167, "formation_energy_eV_per_atom": -0.954, "structure_is_from": "the Materials Project"}], "energy_above_that_mixture_meV_per_atom": 67, "lower_form_from_a_second_start": {"space_group": "P2/m", "cell": {"a": 6.507, "b": 8.939, "c": 8.363, "beta": 113.7}, "sites": [["Na", "1a", 0, 0, 0], ["Tl", "2l", 0.5, 0.2318, 0.5], ["Pa", "1b", 0, 0.5, 0], ["Br", "2m", 0.4623, 0, 0.2244], ["Br", "2n", 0.4427, 0.5, 0.1961], ["Br", "4o", 0.0492, 0.2827, 0.7883]]}}, "structure": {"cell": {"a": 6.587, "b": 8.733, "c": 7.693, "beta": 89.95}, "sites": [["Na", "1a", 0, 0, 0], ["Tl", "2l", 0.5, 0.2352, 0.5], ["Pa", "1b", 0, 0.5, 0], ["Br", "2m", 0.2467, 0, 0.3064], ["Br", "2n", 0.1904, 0.5, 0.3091], ["Br", "4o", 0.2525, 0.277, 0.88]], "relaxed_in": "r²SCAN+rVV10", "before_relaxation": {"source": "a calculated one from the Alexandria database", "space_group": "P2/m", "cell": {"a": 7.226, "b": 9.505, "c": 7.404, "beta": 94.37}, "sites": [["Na", "1a", 0, 0, 0], ["Tl", "2l", 0.5, 0.2285, 0.5], ["Pa", "1b", 0, 0.5, 0], ["Br", "2m", 0.2544, 0, 0.312], ["Br", "2n", 0.1982, 0.5, 0.3258], ["Br", "4o", 0.2239, 0.294, 0.8791]]}}, "notes_on_the_results": {"notes": ["Through its 6 Br, Na shares edges with 2 Pa, and corners with 8 Tl. Through its 6 Br, Tl shares edges with 2 Tl, and corners with 4 Na and 4 Pa. Through its 6 Br, Pa shares edges with 2 Na, and corners with 8 Tl.", "The crystal's strongest bonds, judged by their lengths, formed layers before its relaxation, and now form a three-dimensional network. A bond that joins them, Tl–Br, has shortened from 3.62 to 3.37 Å.", "Started from a learned potential's guess instead, DFT relaxes the crystal into another form, with space group P2/m and 37.12 Å³ per atom, which is 5 meV per atom lower, and which the energy above the hull doesn't count.", "Neighbours in that form: Na has 6 Br (2 at 2.83 and 4 at 3.17 Å, the nearest two 180° apart) [NaBr₆ octahedron, uneven bonds, angles 74 to 106°]. Tl has 6 Br (2 at 3.04, 2 at 3.40 and 2 at 3.44 Å, the nearest two 94° apart). Pa has 6 Br (2 at 2.68 and 4 at 2.73 Å) [PaBr₆ octahedron]. Br1 has 1 Na at 2.83 Å and 2 Tl at 3.04 Å. Br2 has 1 Pa at 2.68 Å and 2 Tl at 3.40 Å. Br3 has 1 Pa at 2.73 Å, 1 Na at 3.17 Å and 1 Tl at 3.44 Å.", "In that form the strongest bonds, judged by their lengths, form layers, and the shortest contact between those is Br–Br at 3.64 Å.", "The other values and the later notes are of the crystal, and not of that form.", "The formation energy is relative to bcc Na, hcp Tl, tetragonal Pa and solid Br₂.", "No moments survive from a start with parallel spins.", "The band gap is direct, at the zone-boundary point k = (0.5, 0, 0). The conduction bands are as low at the zone-boundary point k = (0.5, 0, 0.5), to within 0.01 eV. Here k is in the reciprocal axes of the conventional cell.", "Spin–orbit coupling changes the gap by at most a third, and on average narrows the direct gaps by under a third of the least one, so the bands are taken not to be inverted by it."]}, "run_times": {"relaxation_and_ground_state": ["The learned potential PET-MAD, first guess at the structure, which DFT may not use (12 atoms): 12 s on 4 vCPUs (AMD EPYC).", "r²SCAN+rVV10 single point, 3 runs (12 atoms): from 18 s (16 k-points) to 20 s (24 k-points, spin-polarised) on 4 vCPUs, summing to 57 s.", "r²SCAN+rVV10 relaxation, 6 runs (12 atoms): from 7 s (16 k-points, 2 steps) to 27 s (20 k-points, 11 steps) on 16 vCPUs (Intel Xeon), summing to 88 s.", "r²SCAN+rVV10 relaxation (12 atoms, 12 k-points, 6 steps): 39 s on 4 vCPUs (Intel Xeon).", "r²SCAN+rVV10 single point with band energies, 3 runs (12 atoms, 24 k-points): from 4 s (bands at 20 k-points) to 12 s (bands at 72 k-points) on 16 vCPUs, summing to 25 s.", "r²SCAN+rVV10+SOC single point with band energies, 2 runs (12 atoms, 16 k-points): 14 s (with a search for the band edges over many further k-points) and 18 s (bands at 12 k-points) on 16 vCPUs (Intel Xeon).", "Together these used 46 vCPU-minutes."]}}